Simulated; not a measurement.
{"formula": "La8Au2Zn", "space_group": "C2/m", "property": "optical response and colour of a metal", "method": {"name": "r²SCAN", "program": "dft", "known_error": "In our tests on 21 metals, its reflectance near 633 nm missed the measured one by 4 percentage points in the median, but by 19 to 28 in copper, TiN and AuAl₂, and in an earlier test by 38 in VN."}, "notes": ["The spectrum is that of independent particles, without local fields or spin–orbit coupling. The free electrons' damping isn't calculated, but taken as 0.1 eV. The transitions between bands are smeared by 0.1 eV, and their lifetimes, which would smooth peaks and dips, are left out.", "A reflectance is a flat surface's at normal incidence, and the colour is that of its mirror reflection in daylight. They and ε are means over polarisations. The film is free-standing and has that mean ε, and the sunlight is AM1.5G. The sphere is far smaller than the wavelength, and a value for a range is a mean over photon energy.", "r²SCAN misplaces the f levels of La, so the transitions from or to them are unreliable.", "The lowest plasmon is taken as the first energy at which ε₁ rises through zero with an ε₂ under 2, or under 5 if that zero is sharp. The strongest peak of energy loss can lie far higher. Over 8 eV ε₁ often grazes zero, so the plasmon can be many eV wide, and another zero could have counted. Its energy hasn't been tested against measurement."], "values": {"unscreened_plasma_energy_of_free_electrons_eV": 2.55, "least_unscreened_plasma_energy_over_polarisations_eV": 2.28, "polarisation_of_plasmon_and_onset": "in the direction in which the crystal conducts best", "lowest_plasmon_eV": 10.89, "interband_onset_eV": null, "reflectance_percent": {"450 nm": 65, "550 nm": 67, "633 nm": 67, "650 nm": 67}, "permittivity_at_633_nm": {"ε1": -12, "ε2": 23}, "interband_ε2": {"0.5 eV": 90, "0.75 eV": 64, "1 eV": 46, "1.25 eV": 39, "1.5 eV": 33, "2 eV": 22, "3 eV": 8.3, "5 eV": 4.8}, "plasmonic_quality_−ε1/ε2_at_633_nm": 0.51, "colour_CIELAB": {"L*": 86, "a*": 0, "b*": 2, "C*": 2}, "sunlight_absorbed_by_an_opaque_piece_percent": 33, "daylight_through_a_10_nm_film_percent": 22, "width_of_hyperbolic_range_eV": 0.0, "absorption_of_a_small_sphere_in_water_um2_per_um3": {"400 to 700 nm": 17, "700 to 1350 nm": 4.0}, "mean_interband_ε2_from_800_to_2500_nm": 52}, "structure": {"cell": {"a": 19.215, "b": 5.275, "c": 7.184, "beta": 109.48}, "sites": [["La", "4i", 0.0868, 0, 0.4719], ["La", "4i", 0.171, 0, 0.0046], ["La", "4i", 0.3024, 0, 0.6587], ["La", "4i", 0.4801, 0, 0.222], ["Au", "4i", 0.3288, 0, 0.2625], ["Zn", "2a", 0, 0, 0]], "relaxed_in": "r²SCAN", "starting_structure": "a calculated one from the Alexandria database"}, "ground_state": {"method": "r²SCAN", "program": "dft", "energy_above_hull_meV_per_atom": 12, "magnetic_order": "none"}, "notes_on_the_results": {"notes": ["The free electrons' plasma energy is 2.55 eV (2.7 at 4° from c, 2.6 along b and 2.3 nearly perpendicular to the bc plane). The plasmon is given for light polarised in the direction in which the crystal conducts best. With the transitions between bands, the lowest plasmon lies at 10.89 eV, where that polarisation's ε₁ rises through zero and ε₂, with the free electrons' part, is 0.77.", "For light polarised in the direction in which the crystal conducts best, the ε₂ of the transitions between bands is already over 1 at 0.3 eV, the lowest energy that is looked at, so no onset is given. A clear window, in which it stays under 1 just above the plasmon, is looked for only where the plasmon lies under 5 eV.", "At 633 nm, depending on the polarisation, the reflectance runs from 66 to 69%, a contrast of 3 points.", "The absorption of a small sphere of it in water has no strong, clear peak between 0.5 and 5 eV, but rises to 94 μm² per μm³ by 5 eV. The sphere's plasmon needs ε₁ near −3.5 and a small ε₂."]}, "run_times": {"this_property": ["r²SCAN single point with independent-particle optics (11 atoms, 200 k-points, 100-point k-mesh for the optics, 260 bands, k·p interpolation between the k-points): 68 s on 16 vCPUs (AMD EPYC)."]}}